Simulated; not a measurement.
{"formula": "HfCu5Al7", "space_group": "Imm2", "property": "electric field gradients and quadrupole couplings", "method": {"name": "r²SCAN", "program": "dft", "known_error": "In our tests on 74 crystals, 83 quadrupole couplings of various elements lay typically 10% from the measured ones, and within 25% four times in five, though small ones can be far off."}, "notes": ["The gradients are for atoms at rest. Vzz is the tensor's principal value of largest size. A coupling is the size of eQVzz/h, for the isotope's tabulated quadrupole moment Q (Stone, IAEA, INDC(NDS)-0833, 2021). A site's number counts its element's sites in the structure's order.", "Spin–orbit coupling is left out, which can move the gradients at and beside Hf. In our tests it moved some heavy elements' by next to nothing, and Bi's in Bi₂Se₃ by over half."], "caution": "Some of these results are doubtful; see the notes after them.", "values": {"sites": {"Hf": {"Vzz_1e21_V_per_m2": -4.88, "asymmetry": 0.38, "isotope": "177Hf", "quadrupole_coupling_size_MHz": 398, "highest_NQR_line_MHz": 84.0}, "Cu1": {"Vzz_1e21_V_per_m2": 3.58, "asymmetry": 0.49, "Vzz_axis": "along c", "isotope": "63Cu", "quadrupole_coupling_size_MHz": 19.0, "highest_NQR_line_MHz": 9.89}, "Cu2": {"Vzz_1e21_V_per_m2": 2.69, "asymmetry": 0.79, "Vzz_axis": "at 77° to its shortest bond (to Al)", "isotope": "63Cu", "quadrupole_coupling_size_MHz": 14.3, "highest_NQR_line_MHz": 7.85}, "Al1": {"Vzz_1e21_V_per_m2": 1.9, "asymmetry": 0.8, "isotope": "27Al", "quadrupole_coupling_size_MHz": 6.72, "highest_NQR_line_MHz": 1.84}, "Al2": {"Vzz_1e21_V_per_m2": 1.18, "asymmetry": 0.94, "isotope": "27Al", "quadrupole_coupling_size_MHz": 4.19, "highest_NQR_line_MHz": 1.12}, "Al3": {"Vzz_1e21_V_per_m2": 1.4, "asymmetry": 0.64, "isotope": "27Al", "quadrupole_coupling_size_MHz": 4.97, "highest_NQR_line_MHz": 1.39}, "Al4": {"Vzz_1e21_V_per_m2": 2.13, "asymmetry": 0.18, "isotope": "27Al", "quadrupole_coupling_size_MHz": 7.56, "highest_NQR_line_MHz": 2.25}, "Al5": {"Vzz_1e21_V_per_m2": 2.14, "asymmetry": 0.07, "isotope": "27Al", "quadrupole_coupling_size_MHz": 7.6, "highest_NQR_line_MHz": 2.28}}}, "structure": {"cell": {"a": 5.023, "b": 8.55, "c": 8.503}, "sites": [["Hf", "2a", 0, 0, 0], ["Cu", "2b", 0, 0.5, 0.262], ["Cu", "8e", 0.2486, 0.2535, 0.7416], ["Al", "2a", 0, 0, 0.3453], ["Al", "2a", 0, 0, 0.6555], ["Al", "2b", 0, 0.5, 0.72], ["Al", "4d", 0, 0.3046, 0.4854], ["Al", "4d", 0, 0.3434, 1.0001]], "relaxed_in": "r²SCAN", "starting_structure": "a calculated one from the Alexandria database"}, "ground_state": {"method": "r²SCAN", "program": "dft", "energy_above_hull_meV_per_atom": 9, "magnetic_order": "none"}, "notes_on_the_results": {"notes": ["By Löwdin's projections, Cu1's d orbitals hold 9.72 electrons, and dxy + dx²−y² − (dxz + dyz)/2 − dz² is +0.02, with z along the axis of Vzz; Cu2's d orbitals hold 9.70 electrons, and dxy + dx²−y² − (dxz + dyz)/2 − dz² is +0.02, with z along the axis of Vzz. These counts move charge from anions to cations, so they compare only between sites with like neighbours, and to about 0.03 electron. A positive imbalance makes Vzz more positive, but uneven p orbitals, which aren't counted, often outweigh it.", "At Hf, Al1, Al2, Al3, Al4 and Al5, a coarser mesh of k-points may change the gradient by up to a quarter, or by 0.04 × 10²¹ V/m² where it is small.", "Where the asymmetry is near 1, Vzz's sign and axis say little."]}, "run_times": {"this_property": ["r²SCAN single point with electric field gradients, 2 runs (13 atoms): 17 s (500 k-points) and 32 s (1,215 k-points) on 16 vCPUs (AMD EPYC).", "r²SCAN single point (13 atoms, 500 k-points): 20 s on 16 vCPUs (AMD EPYC).", "Together these used 18 vCPU-minutes."]}}